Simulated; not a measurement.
{"formula": "Ba2CaRuO6", "space_group": "Fm-3m", "property": "relaxed structure and formation energy", "method": {"name": "r²SCAN", "program": "dft", "known_error": "On oxides and halides in our tests, it missed measured formation enthalpies by 0.07 eV per atom and volumes by 1% on average. Its competing phases and elements may have used any of our builds. Put on one zero, their energies agreed within 0.13 meV per atom in nine of ten, but about one magnetic run in fifty ended in another state."}, "notes": ["The hull is built from a list of measured and predicted phases of these elements, in the same method. Most of those were relaxed by a learned potential and then loosely by DFT, which in a few left the potential's cell as it was.", "In our tests the cohesive energies of 22 transition metals missed by 0.4 eV per atom on average, and a compound carries its elements' errors in proportion.", "The states at the Fermi level are averaged over about 0.1 eV.", "The formation energy is relative to bcc Ba, fcc Ca, hcp Ru and O₂ molecules.", "Our list of phases has no other structure of this formula, so none was compared.", "Without a U, r²SCAN can turn an insulating oxide or halide with moments into a metal.", "The calculation leaves out spin–orbit coupling, which is strong on Ru, and can change or remove the moments, and with them the order and any gap.", "r²SCAN can give a metal moments that are too large, or that the real one lacks, and can choose the wrong order."], "caution": "Some of these results are doubtful; see the notes after them.", "values": {"formation_energy_eV_per_atom": -2.433, "energy_above_hull_meV_per_atom": 0, "cohesive_energy_eV_per_atom": 5.38, "band_gap_eV": 0.0, "states_at_fermi_level_per_eV_per_atom": 0.6, "unenhanced_sommerfeld_coefficient_mJ_per_K2_per_mol_of_atoms": 1.42, "density_g_per_cm3": 5.85, "volume_Å3_per_atom": 14.52, "magnetic_order": "ferromagnetic", "kind_of_order_is_decided_in_this_method": true, "net_moment_μB_per_formula_unit": 2.0, "dimensions_of_bonding": 3, "is_polar": false, "nearest_neighbours_Å": {"Ru–O": 1.91, "Ca–O": 2.26, "Ba–O": 2.95}, "neighbours": {"Ba": "12 O at 2.95 Å [BaO₁₂ cuboctahedron]", "Ca": "6 O at 2.26 Å [CaO₆ octahedron]", "Ru": "6 O at 1.91 Å [RuO₆ octahedron]", "O": "1 Ru at 1.91 Å, 1 Ca at 2.26 Å and 4 Ba at 2.95 Å"}, "shortest_distances_of_other_pairs_Å": {"Ba–Ca": 3.61, "Ba–Ru": 3.61}, "lowest_mixture_of_other_formulas": [{"formula": "Ba3CaRu2O9", "space_group": "P6_3/mmc", "share_of_atoms": 0.75, "formation_energy_eV_per_atom": -2.377, "structure_is_from": "the Materials Project"}, {"formula": "BaO2", "space_group": "I4/mmm", "share_of_atoms": 0.15, "formation_energy_eV_per_atom": -2.087, "structure_is_from": "the Materials Project"}, {"formula": "CaO", "space_group": "Fm-3m", "share_of_atoms": 0.1, "formation_energy_eV_per_atom": -3.219, "structure_is_from": "the Materials Project"}], "energy_above_that_mixture_meV_per_atom": -15}, "structure": {"cell": {"a": 8.343}, "sites": [["Ba", "8c", 0.25, 0.25, 0.25], ["Ca", "4a", 0, 0, 0], ["Ru", "4b", 0.5, 0.5, 0.5], ["O", "24e", 0.2707, 0, 0]], "relaxed_in": "r²SCAN", "before_relaxation": {"source": "a calculated one from the Open Quantum Materials Database", "space_group": "I4/m", "cell": {"a": 5.892, "c": 8.384}, "sites": [["Ba", "4d", 0, 0.5, 0.25], ["Ca", "2a", 0, 0, 0], ["Ru", "2b", 0, 0, 0.5], ["O", "4e", 0, 0, 0.2688], ["O", "8h", 0.2468, 0.291, 0]]}}, "notes_on_the_results": {"notes": ["DFT reaches this structure both by itself and after a learned potential has taken the relaxation's first steps. No distortion of lower symmetry was looked for, except any that an order of spins or orbitals brings, so the crystal may be unstable against one.", "The crystal's relaxation began in space group I4/m with 10 atoms in the primitive cell, and ended within 0.03 Å of the higher symmetry of space group Fm-3m.", "Through its 12 O, Ba shares faces with 6 Ba, 4 Ca and 4 Ru, and corners with 12 Ba. Through its 6 O, Ca shares faces with 8 Ba, and corners with 6 Ru. Through its 6 O, Ru shares faces with 8 Ba, and corners with 6 Ca.", "The relaxed crystal is itself among the listed phases, one from OQMD.", "The Ru ions lie on a symmetry axis and, by a rough count from the net moment, may have their d level partly filled. Uniform strains that split it led to no clearly lower state, but no run started from a Jahn–Teller distortion that alternates from ion to ion. So r²SCAN could have missed a gap that needs such a distortion, or an order of the orbitals or charges."]}, "run_times": {"relaxation_and_ground_state": ["The learned potential PET-MAD, first guess at the structure, which DFT may not use (10 atoms): 16 s on 4 vCPUs (Intel Xeon).", "r²SCAN single point, 9 runs (10 atoms): from 8 s (192 k-points, light settings) to 17 s (256 k-points, spin-polarised, light settings) on 4 vCPUs (AMD EPYC), summing to 1.9 min.", "r²SCAN single point, 3 runs (spin-polarised, light settings): from 8 s (20 atoms, 96 k-points) to 17 s (40 atoms, 64 k-points) on 16 vCPUs (AMD EPYC), summing to 39 s.", "r²SCAN relaxation, 6 runs (spin-polarised): from 6 s (10 atoms, 5×5×5 k-mesh, 4 steps) to 83 s (20 atoms, 168 k-points, 12 steps) on 16 vCPUs (AMD EPYC), summing to 3.1 min.", "r²SCAN single point with band energies, 3 runs (10 atoms, 576 k-points, spin-polarised): from 11 s (bands at 40 k-points) to 18 s (bands at 209 k-points) on 16 vCPUs (AMD EPYC), summing to 44 s.", "Together these used 80 vCPU-minutes."]}}